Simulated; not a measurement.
{"property": "how strain changes a hop's barrier", "host": "zinc-blende GaP", "formula": "GaP", "defect": "an interstitial Ge", "symbol": "Ge_i", "method": "Plane-wave PAW DFT, in a supercell of 256 sites with one k-point away from Γ, Gaussian smearing of 0.01 eV and no symmetry, at 0 K and without vibrations, dispersion or spin–orbit coupling. The starts are the lowest form and the highest saddle of the lowest path for long-range travel that a search with elastic bands had found in r²SCAN, without strain and with an older build. r²SCAN relaxed the atoms to 0.005 eV/Å without strain, and to 0.01 at each strain of the series. The saddle, to twice those forces, came from a minimum-mode search that tested its curvature and order once but not its ends, and was mostly followed by relaxations across that mode and our own Newton steps along it. HSE06 and PBEsol each moved the atoms again, without strain. Each method has its own lattice and elastic constants, and its cutoff's middle is 450 eV in r²SCAN, 390 eV in HSE06 and 390 eV in PBEsol. Each relaxed cell was searched for lower electronic states. A strained one starts from the unstrained structure and magnetic order, so another form may come lower under strain. Dipoles come from the stress less the perfect supercell's, averaged over the defect's own symmetry. Charged formation energies have Kumagai and Oba's correction, with r²SCAN's static permittivity and its slope in the strain. Their dipoles take the band edge's own slope, in place of the program's estimated offset. A barrier is a plain difference of energies.", "known_error": "This kind missed its check against measurements. The main methods missed five measured migration volumes, all small, by 93% of their mean size on average. Only one was in a host with a gap, germanium, where r²SCAN has the right sign but over twice the size. No saddle's anisotropy was checked. A migration volume can depend on the supercell's size, mostly in oxides and Ge. In r²SCAN a larger supercell changed 13 of 77 migration volumes by over 10% and 0.5 Å³, with a median of 19% among those. Ten of them were among the 32 in oxides, and two among the five in Ge.", "definitions": "Strain and stress are positive in tension. The conventional cell's a lies along x and its b in the plane of x and y, and tensors are listed as xx, yy, zz, yz, xz and xy. The elastic dipole is minus the formation energy's slope in the strain, with the atoms' chemical potentials fixed. The relaxation volume is that energy's slope in the pressure, where 1 Å³ is 6.24 meV/GPa. It's the crystal's change of volume at a fixed number of sites. An atom's listed neighbours are only its nearest, and may leave out bonds that are over about a tenth longer. A charged defect's values depend on where its electrons go, and have the Fermi level tied to the valence band's top unless they name the conduction band. Where a strain splits either edge, dipoles and slopes take its mean. The barrier is the saddle's energy over the lowest form's, which needn't lie beside it, and leaves out the defect's formation. The migration dipole is the saddle's less the mean over the lowest form's orientations, and a positive migration volume means that pressure raises the barrier. Under biaxial strain the crystal is a film on the named plane with a free face, and under uniaxial stress a bar along the named direction with free sides, both by linear elasticity. Slopes are for the printed orientation under each equivalent plane or direction. The series takes at each sign the one that lowers the energy most, as if the defect could turn, and does so for the form and the saddle separately, so it gives the easiest copy of this hop, which needn't be enough for long-range travel. The barrier's slopes hold only while a strain splits the lowest form's orientations by less than kT.", "notes": ["Another form lay within 0.15 eV of the lowest, and could fall below it under strain.", "Another path's top lay within 0.15 eV of this saddle, and could come lower under strain.", "This charge needn't be the stable one at a given Fermi level.", "At a biaxial strain of +2% in r²SCAN, the saddle may have changed its form, as an atom moved 0.60 Å.", "The series has no value for the saddle at a biaxial strain of +1%, since the search left this saddle."], "host_crystal": {"space_group": "F-43m", "a_b_c_Å": {"r²SCAN": [5.452, 5.452, 5.452], "HSE06": [5.465, 5.465, 5.465], "PBEsol": [5.438, 5.438, 5.438]}, "volume_per_atom_Å3": {"r²SCAN": 20.26, "HSE06": 20.4, "PBEsol": 20.1}, "bulk_modulus_GPa": {"r²SCAN": 88, "HSE06": 88, "PBEsol": 85}, "elastic_constants_in_r²SCAN_GPa": {"C11": 142, "C12": 61, "C44": 73}, "band_gap_eV": {"r²SCAN": 1.85, "HSE06": 2.27, "PBEsol": 1.46}, "gap_under_pressure_meV_per_GPa": {"r²SCAN": -19.1, "HSE06": -20.1, "PBEsol": -21.1}}, "lowest_form": {"charge": 2, "net_spin_μB": 0, "structure_in_r²SCAN": {"point_group_within_0.04_Å": "-43m", "in_words": "One Ge lies between the sites, with 4 P at 2.43 Å and 6 Ga at 2.89 Å.", "nearest_atoms_Å": ["Ge 0.00 0.00 0.00", "P -1.41 -1.41 1.41", "P 1.41 1.41 1.41", "P 1.41 -1.41 -1.41", "P -1.41 1.41 -1.41", "Ga 0.00 0.00 2.89", "Ga 0.00 0.00 -2.89", "Ga 0.00 -2.89 0.00", "Ga 2.89 0.00 0.00", "Ga -2.89 0.00 0.00", "Ga 0.00 2.89 0.00"]}, "Bader_charges_and_volumes_in_r²SCAN": "Ge +0.57 e and 15.1 Å³; the perfect host's Ga +0.92 e and 14.7 Å³; the perfect host's P -0.92 e and 25.8 Å³", "elastic_dipole_eV": {"r²SCAN": [13.9, 13.9, 13.9, 0.0, 0.0, 0.0], "HSE06": [13.8, 13.8, 13.8, 0.0, 0.0, 0.0], "PBEsol": [13.3, 13.3, 13.3, 0.0, 0.0, 0.0]}, "relaxation_volume_Å3": {"r²SCAN": 25.3, "HSE06": 25.2, "PBEsol": 25.1}, "relaxation_volume_with_the_Fermi_level_at_the_conduction_band_Å3": {"r²SCAN": 19.2, "HSE06": 18.8, "PBEsol": 18.3}}, "saddle": {"charge": 2, "net_spin_μB": 0, "structure_in_r²SCAN": {"point_group_within_0.04_Å": "m", "in_words": "One Ge lies between the sites, with 1 P at 2.13 Å, 1 Ga at 2.42 Å and 1 Ga at 2.62 Å. One P lies between the sites, with 1 Ge at 2.13 Å and 2 Ga at 2.44 Å. A site of P, which in the perfect crystal has 4 neighbours at a mean 2.36 Å, is empty, with 3 Ga at 2.63 to 2.77 Å and 1 Ga at 3.14 Å from its middle. The host's other largest moves are Ga by 0.78 Å and Ga by 0.43 Å.", "nearest_atoms_Å": ["P 0.48 0.84 -0.48", "Ge -0.32 -0.96 0.32", "Ga -1.95 -1.72 1.95", "Ga 1.40 1.67 1.62", "Ga -1.62 1.66 -1.40", "Ga 1.51 -1.34 -1.51"]}, "Bader_charges_and_volumes_in_r²SCAN": "Ge +0.34 e and 21.5 Å³; P -0.75 e and 23.3 Å³", "elastic_dipole_eV": {"r²SCAN": [15.5, 16.8, 15.5, -5.2, -2.6, 5.2], "HSE06": [15.2, 16.1, 15.2, -5.2, -2.9, 5.2], "PBEsol": [14.2, 14.6, 14.2, -4.4, -2.7, 4.4]}, "relaxation_volume_Å3": {"r²SCAN": 29.1, "HSE06": 28.3, "PBEsol": 27.0}, "relaxation_volume_with_the_Fermi_level_at_the_conduction_band_Å3": {"r²SCAN": 23.0, "HSE06": 21.8, "PBEsol": 20.2}}, "hop": {"largest_moves_between_its_ends": "Ge by (-0.3, 2.5, 0.3) Å and P by (0.9, 0.9, -1.0) Å", "barrier_eV": {"r²SCAN": 1.28, "HSE06": 1.32, "PBEsol": 1.32}, "migration_dipole_eV": {"r²SCAN": [1.6, 2.9, 1.6, -5.2, -2.6, 5.2], "HSE06": [1.4, 2.3, 1.4, -5.2, -2.9, 5.2], "PBEsol": [0.9, 1.4, 0.9, -4.4, -2.7, 4.4]}, "migration_volume_Å3": {"r²SCAN": 3.8, "HSE06": 3.0, "PBEsol": 1.9}, "slopes_of_the_barrier": {"meV_per_%_of_biaxial_strain": {"(0 0 1), (1 0 0)": {"r²SCAN": -32, "HSE06": -25, "PBEsol": -14}, "(0 1 0)": {"r²SCAN": -8, "HSE06": -8, "PBEsol": -5}}, "meV_per_%_of_strain_under_uniaxial_stress": {"[1 1 0], [0 1 -1]": {"r²SCAN": -69, "HSE06": -65, "PBEsol": -52}, "[1 -1 0], [0 1 1]": {"r²SCAN": 37, "HSE06": 41, "PBEsol": 38}, "[1 0 -1]": {"r²SCAN": -31, "HSE06": -33, "PBEsol": -30}, "[1 0 1]": {"r²SCAN": 23, "HSE06": 25, "PBEsol": 25}}}, "classical_rates_with_an_assumed_prefactor_of_1e13_per_s": {"at_400_°C": {"log10_of_hops_per_s": {"r²SCAN": 3.4, "HSE06": 3.1, "PBEsol": 3.2}, "factor_at_1_GPa_of_pressure": {"r²SCAN": 0.67, "HSE06": 0.72, "PBEsol": 0.81}, "range_of_the_methods_in_decades": 0.3}}}, "agreement_of_the_methods": "Each of the defect's volumes and slopes has 3 methods. Of the 11 that aren't close to zero, they agree on every sign, and their range is a median 10% of the largest size.", "series_in_r²SCAN": {"hydrostatic_pressure": {"volume_change_%": [-1.5, 0.0, 1.5], "pressure_GPa": [1.36, 0.0, -1.27], "lowest_form": {"mean_distance_from_Ge_to_its_4_nearest_P_Å": [2.426, 2.434, 2.442]}, "saddle": {"mean_distance_from_Ge_to_its_1_nearest_P_Å": [2.132, 2.132, 2.132]}, "barrier_eV": [1.309, 1.278, 1.246]}, "biaxial_strain_on_(0 0 1)_unless_another_is_named": {"strain_%": [-2.0, -1.0, 0.0, 1.0, 2.0], "stress_GPa": [-3.24, -1.57, 0.0, 1.46, 2.83], "volume_change_per_unit_strain": 1.15, "lowest_form": {"mean_distance_from_Ge_to_its_4_nearest_P_Å": [2.422, 2.428, 2.434, 2.44, 2.446]}, "saddle": {"plane": ["(0 1 0)", "(0 1 0)", null, null, "(0 0 1)"], "mean_distance_from_Ge_to_its_1_nearest_P_Å": [2.129, 2.13, 2.132, null, 2.202]}, "barrier_eV": [1.284, 1.284, 1.278, null, 1.127]}, "uniaxial_stress_along_[1 1 0]_unless_another_is_named": {"strain_%": [-1.0, 0.0, 1.0], "stress_GPa": [-1.52, 0.0, 1.45], "volume_change_per_unit_strain": 0.56, "lowest_form": {"mean_distance_from_Ge_to_its_4_nearest_P_Å": [2.431, 2.434, 2.437]}, "saddle": {"direction": ["[1 -1 0]", null, "[1 1 0]"], "mean_distance_from_Ge_to_its_1_nearest_P_Å": [2.131, 2.132, 2.134]}, "barrier_eV": [1.238, 1.278, 1.201]}}, "run_times": ["r²SCAN relaxation and search for lower states of the perfect supercell, in the DFT code (256 atoms): 176 s on 32 vCPUs (AMD EPYC).", "r²SCAN relaxation and search for lower states, in the DFT code (257 atoms): 214 s on 32 vCPUs (Intel Xeon).", "r²SCAN relaxations and searches for lower states under strain of the perfect supercell, in the DFT code, 5 runs (256 atoms): 316 to 649 s each on 32 vCPUs (AMD EPYC).", "r²SCAN relaxations and searches for lower states under strain, in the DFT code (257 atoms): 2,827 s on 32 vCPUs (Intel Xeon).", "r²SCAN saddle search and search for lower states, in the DFT code (257 atoms): 4,736 s on 32 vCPUs (Intel Xeon).", "r²SCAN saddle searches and searches for lower states under strain, in the DFT code (257 atoms): 5,877 s on 32 vCPUs (Intel Xeon).", "HSE06 relaxation and search for lower states of the perfect supercell, in the DFT code (256 atoms): 56 s on one H200.", "HSE06 relaxation and search for lower states, in the DFT code (257 atoms): 57 s on one H100.", "HSE06 saddle search and search for lower states, in the DFT code (257 atoms): 72 s on one H100.", "PBEsol relaxation and search for lower states of the perfect supercell, in the DFT code (256 atoms): 196 s on 16 vCPUs (AMD EPYC).", "PBEsol relaxation and search for lower states, in the DFT code (257 atoms): 318 s on 16 vCPUs (AMD EPYC 9755).", "PBEsol saddle search and search for lower states, in the DFT code (257 atoms): 428 s on 16 vCPUs (Intel Xeon)."]}